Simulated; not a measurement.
{"material": "amorphous Si₅₅Ge₁₉Nb₁₅Ga₁₁ oxide", "nominal_atomic_percent": {"Ga": 3.64, "Ge": 6.29, "Nb": 4.97, "O": 66.89, "Si": 18.21}, "how_its_cells_were_made": "The learned potential PET-MAD-S 1.6 cooled 6 melts of about 98 atoms (starting temperature 3600 to 4300 K) at 80 to 95 K/ps, with its pressure corrected to DFT's, to 45% of their starting temperature, and then to 300 K in a few ps. VASP, in r²SCAN+rVV10 without spin, then relaxed each glass's atoms and volume at 0 K. Springs kept the hot anions from pairing. So fast a quench leaves more disorder than a real glass has, and the composition may really crystallise or unmix.", "cell": "Number 6 of 6. One cell's values scatter about the glass's.", "atoms_in_the_cell": {"Ga": 3, "Ge": 6, "Nb": 5, "O": 65, "Si": 18}, "structure": {"method": "A learned potential's quench, last relaxed in r²SCAN+rVV10 by our DFT code.", "cubic_cell_side_angstrom": 11.373, "positions_angstrom": {"Ga": [[5.55, 4.29, 1.45], [10.95, 2.91, 3.55], [9.36, 4.58, 8.23]], "Ge": [[10.73, 0.02, 4.97], [0.52, 10.22, 2.39], [11.27, 0.12, 10.72], [2.37, 3.73, 4.55], [1.65, 6.52, 7.15], [10.0, 6.61, 2.13]], "Nb": [[3.32, 1.49, 10.57], [1.13, 3.76, 9.12], [0.29, 6.84, 10.03], [4.88, 8.74, 10.42], [9.87, 8.95, 11.12]], "O": [[1.38, 3.01, 5.78], [5.53, 1.57, 7.49], [1.89, 4.9, 7.81], [8.2, 5.58, 7.41], [11.0, 10.04, 3.87], [4.51, 10.61, 6.74], [0.37, 6.54, 5.98], [7.13, 5.89, 5.01], [1.74, 9.02, 2.31], [2.79, 6.82, 1.41], [0.71, 0.41, 6.04], [3.8, 0.28, 9.11], [0.5, 8.14, 11.23], [6.87, 3.64, 0.37], [2.97, 1.68, 1.08], [4.06, 3.52, 4.65], [1.27, 0.38, 2.62], [5.34, 2.75, 2.44], [4.33, 8.65, 2.62], [7.55, 2.06, 9.79], [5.85, 10.36, 10.68], [10.82, 4.44, 4.52], [3.2, 7.06, 6.61], [5.86, 1.68, 4.87], [1.52, 0.62, 10.55], [5.92, 5.58, 2.64], [7.16, 0.88, 0.68], [9.53, 10.7, 6.0], [9.53, 2.83, 8.34], [10.58, 3.21, 1.82], [5.12, 1.9, 10.81], [4.57, 7.96, 8.69], [7.92, 1.42, 6.33], [1.82, 5.66, 10.54], [4.01, 4.66, 0.51], [10.92, 5.19, 8.92], [5.5, 8.27, 6.23], [10.61, 5.65, 0.71], [10.02, 1.29, 10.48], [1.49, 4.55, 1.42], [0.2, 3.5, 10.77], [9.76, 7.45, 10.03], [8.81, 0.22, 8.4], [1.93, 5.37, 4.33], [8.28, 9.92, 11.33], [0.81, 2.21, 8.1], [10.74, 10.09, 9.83], [10.2, 1.44, 4.18], [7.09, 10.3, 6.75], [5.73, 10.06, 4.4], [1.09, 7.53, 8.48], [5.79, 7.58, 11.28], [9.77, 8.22, 1.53], [6.66, 3.7, 6.42], [1.63, 2.75, 3.24], [8.55, 5.96, 2.78], [3.64, 1.14, 3.6], [3.0, 1.35, 6.89], [10.96, 10.56, 0.92], [5.57, 5.92, 7.21], [6.83, 7.92, 3.36], [2.8, 3.07, 9.77], [6.43, 10.06, 1.89], [11.25, 6.75, 3.34], [3.36, 9.04, 0.17]], "Si": [[0.01, 4.18, 0.87], [2.63, 5.41, 0.64], [2.43, 1.44, 2.57], [6.7, 2.17, 11.16], [6.94, 10.67, 0.49], [6.88, 5.3, 6.48], [5.82, 9.13, 3.06], [8.99, 1.59, 9.24], [4.81, 2.28, 3.83], [7.08, 6.31, 3.43], [8.33, 11.33, 6.87], [4.7, 7.28, 7.22], [1.46, 1.68, 6.68], [5.73, 9.84, 6.0], [6.48, 2.13, 6.29], [4.24, 0.59, 7.58], [3.07, 8.38, 1.64], [0.34, 5.77, 4.53]]}}, "density": {"method": "The volume that VASP's r²SCAN+rVV10 gave after the learned potential's quench.", "known_error": "It was 4% from the measured density (root mean square) in 45 oxide glasses and dense films.", "g_per_cm3": 3.0}, "thermal_conductivity": {"method": "Calculated by the harmonic theory of Allen and Feldman, in r²SCAN+rVV10 without spin, by our plane-wave PAW DFT code. That relaxed the cell's atoms again at its volume, to 0.003 eV/Å, and found its force constants by perturbation theory, at 500 eV and Γ. They were interpolated to 4×4×4 wavevectors, with the long-ranged forces of the Born charges. A mode's diffusivity sums its couplings to the others by the heat flux, and we gave that sum's delta function a Gaussian's standard deviation of 1.4 meV, which is four spacings of the lower half of the modes. The modes have Bose–Einstein statistics, and the structure is frozen at every temperature. Anharmonicity, the long free paths of sound waves, any electrons' heat and a film's interfaces are left out.", "known_error": "It usually reads low, and it failed its check on films. For about 55 bulk oxide glasses at room temperature, it gave a median 0.8 of the measured value, and 0.65 to 1.1 for eight in ten. About a quarter of those were measured as diffusivities, which we multiplied by our own heat capacities. For 19 oxide and nitride films the median was 0.8 too, but that range was 0.5 to 1.6, and it predicted the changes between one laboratory's films no better than assuming none. In–Zn and In–Ga–Zn oxides read 0.45 to 0.75, and no oxide of Hf or Zr could be checked. Other temperatures are nearly unchecked, and the cold values can be much lower still, as Si₃N₄'s was at 100 K.", "at_300_k_w_per_m_k": 0.728, "along_x_y_and_z_at_300_k_w_per_m_k": [0.777, 0.657, 0.751], "by_temperature_w_per_m_k": {"100 K": 0.424, "150 K": 0.552, "200 K": 0.633, "250 K": 0.688, "300 K": 0.728, "400 K": 0.784, "500 K": 0.819, "600 K": 0.841}}, "dielectric_response": {"method": "Perturbation theory in r²SCAN+rVV10 by our DFT code, on a shifted 2×2×2 mesh, with the ions' part from the harmonic modes at Γ. One soft mode can dominate that part in a cell.", "known_error": "These weren't themselves checked against measurements. In 356 oxide cells both constants were a median 2% above those of a method in VASP, whose static constant erred by about 25% against measured oxides. That one was 1.6 to 1.8 times too high for five of nine films with much La or Zr, and only 0.4 to 0.6 of the four highest measured constants, those of Nb₂O₅, SrTa₂O₆, LaLuO₃ and a bismuth borate.", "electronic_dielectric_constant": 2.58, "static_dielectric_constant": 5.74, "mean_born_charges_e": {"Ga": 2.68, "Ge": 3.39, "Nb": 4.76, "O": -1.75, "Si": 3.43}}, "run_times": ["r²SCAN+rVV10 relaxation, perturbation theory with a field and Allen–Feldman sums in our DFT code (97 atoms): 492 s on 16 vCPUs (AMD EPYC)."]}